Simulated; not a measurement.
{"formula": "AcAuAsH", "space_group": "P3m1", "property": "effective masses", "method": {"name": "r²SCAN without spin–orbit coupling or phonons, as the bare bands' conductivity masses, averaged over each edge's carriers at 300 K", "program": "The DFT code and BoltzTraP2 26.3.1"}, "notes": ["A carrier's mass is the harmonic mean over directions.", "The distance to the next band is the least at one k-point, among the states within 0.1 eV of the edge.", "Spin–orbit coupling on its heavy atoms can change the masses markedly.", "Spin–orbit coupling splits a degenerate valence top, and can make the holes' density-of-states mass lighter."], "caution": "Some of these results are doubtful; see the notes after them.", "structure": {"cell": {"a": 4.458, "c": 4.678}, "sites": [["Ac", "1a", 0, 0, 0], ["Au", "1b", "1/3", "2/3", 0.4584], ["As", "1c", "2/3", "1/3", 0.5782], ["H", "1b", "1/3", "2/3", 0.0676]], "relaxed_in": "r²SCAN", "starting_structure": "a calculated one from the Alexandria database"}, "values": {"electron_mass_mₑ": 0.37, "electron_masses_by_direction_mₑ": {"in the ab plane": 0.34, "along c": 0.44}, "electron_density_of_states_mass_mₑ": 0.36, "effective_density_of_conduction_states_at_300_K_per_cm3": 5.4e+18, "conduction_bottom_at": "Γ", "distance_to_the_next_conduction_band_eV": 2.41, "hole_mass_mₑ": 0.17, "hole_masses_by_direction_mₑ": {"in the ab plane": 0.13, "along c": 0.51}, "hole_density_of_states_mass_mₑ": 0.38, "effective_density_of_valence_states_at_300_K_per_cm3": 5.8e+18, "valence_top_at": "A", "distance_to_the_next_valence_band_eV": 0.0}, "ground_state": {"method": "r²SCAN", "program": "dft", "energy_above_hull_meV_per_atom": 0, "magnetic_order": "none"}, "notes_on_the_results": {"notes": ["Two bands meet at the valence top, to within 5 meV.", "The gap of these bands, 0.15 eV, is well under HSE06's with spin–orbit coupling, 0.36, so a light band's mass is probably too light.", "The remaining notes are on the crystal's structure and ground state.", "In r²SCAN, a gap as narrow as this crystal's is often half the real one, or less."], "on_the_method": {"known_error": "These bands' gap is far from HSE06's, which our tests don't cover, and a light band's mass can then be off by a factor of two or more."}}, "run_times": {"this_property": ["r²SCAN single point with band energies, 5 runs (4 atoms, 336 k-points): from 17 s (bands at 88 k-points) to 37 s (bands at 320 k-points) on 4 vCPUs (AMD EPYC), summing to 2.5 min.", "BoltzTraP2, band interpolation and Boltzmann transport (4 atoms, 3 bands, 529 irreducible k-points): 9 s on 4 vCPUs (Intel Xeon).", "Together these used 10 vCPU-minutes."]}}